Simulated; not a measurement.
{"formula": "Zr3Ir2PdZnAl2", "space_group": "Amm2", "property": "orbital make-up of the electronic states", "method": {"name": "r²SCAN, with Löwdin's projections of the states", "program": "our DFT code", "known_error": "In our tests on 61 crystals, our DFT code and VASP agreed within 0.05 eV on a centre and 1 point on a share nine times in ten, but another choice of orbitals often changes a share by 10 to 60% of itself, and typically moves a centre by 0.1 eV, or by 0.3 for an early metal's d and 0.7 for a metal's p."}, "notes": ["Our DFT code projects the states on free atoms' orbitals, made orthogonal by Löwdin's method, and our own script averages over energy, so counts and shares are approximate.", "A shell's centre is the mean energy of the middle 80% of its filled states, over all its element's atoms, and its marks are the means around their 10% and 90% points. Its count includes its share of the bonds, so a formally empty shell has one too.", "In our tests against measurement (in arXiv:1505.05245 and arXiv:2007.11150), r²SCAN put the d states of Zn and Cd 1.6 to 3.2 eV too high.", "Energies are from the Fermi level, and states are counted down to −12 eV, or −17 for Zr 4d, Zn 3d and Al 3p. A shell may have gaps between its marks, so its centre is a mean and needn't be a level. Weight in a distant band can pull a mark far out, and the centre too.", "Densities of states are of both spins, and are converged to about 5%, except beside narrow peaks and in dips. Those at the Fermi level are averaged over about 0.1 eV, so beside a steep edge they take in its tail.", "The rest of the states lies in shells that aren't named, such as most elements' outer s, or in no orbital, as between the atoms. Most metals' empty p shells aren't projected on, so their neighbours' counts and shares take in part of that weight.", "These states are calculated without spin–orbit coupling, which would split Ir 5d."], "values": {"filled_shells": {"Zr 4d": {"electrons_per_atom": 3.1, "centre_eV": -2.6, "lower_mark_eV": -5.4, "upper_mark_eV": -0.4}, "Ir 5d": {"electrons_per_atom": 8.0, "centre_eV": -3.16, "lower_mark_eV": -4.6, "upper_mark_eV": -1.6}, "Pd 4d": {"electrons_per_atom": 9.3, "centre_eV": -3.96, "lower_mark_eV": -5.4, "upper_mark_eV": -2.6}, "Zn 3d": {"electrons_per_atom": 9.9, "centre_eV": -7.23, "lower_mark_eV": -7.3, "upper_mark_eV": -6.8}, "Al 3p": {"electrons_per_atom": 2.3, "centre_eV": -3.06, "lower_mark_eV": -6.1, "upper_mark_eV": -0.4}}, "states_at_the_fermi_level_per_eV_per_atom": 0.41, "mean_states_per_eV_per_atom_in_ranges_from_the_fermi_level": {"−1.5 to 0 eV": 0.59, "−0.3 to 0 eV": 0.63, "0 to 0.3 eV": 0.43, "0 to 1.5 eV": 0.46}, "shares_at_the_fermi_level_percent": {"Zr 4d": 42, "Al 3p": 20, "Ir 5d": 16, "Pd 4d": 4, "the rest": 18}, "states_at_the_fermi_level_per_eV_per_atom_of_its_element": {"Zr 4d": 0.51, "Ir 5d": 0.3, "Pd 4d": 0.15, "Zn 3d": 0.007, "Al 3p": 0.37}}, "structure": {"cell": {"a": 3.444, "b": 12.423, "c": 7.266}, "sites": [["Zr", "2a", 0, 0, 0], ["Zr", "4d", 0, 0.2013, 0.3797], ["Ir", "4e", 0.5, 0.1701, 0.0813], ["Pd", "2a", 0, 0, 0.5891], ["Zn", "2b", 0.5, 0, 0.3193], ["Al", "4e", 0.5, 0.1291, 0.7182]], "relaxed_in": "r²SCAN", "starting_structure": "a calculated one from the Open Quantum Materials Database"}, "ground_state": {"method": "r²SCAN", "program": "our DFT code", "energy_above_hull_meV_per_atom": 7, "magnetic_order": "none"}, "notes_on_the_results": {"notes": ["Within 1.5 eV of the Fermi level the density of states, per eV and atom and averaged over about 0.1 eV, is highest (1.01) at the upper end of that range. Within 1.5 eV of the Fermi level it is lowest (0.22) at +0.70 eV."]}, "run_times": {"this_property": ["Our DFT code, r²SCAN single point with density of states (9 atoms, 360 k-points, 2,299-point k-mesh for the density of states): 43 s on 16 vCPUs (AMD EPYC)."]}}